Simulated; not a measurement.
{"formula": "Ga3AlN4", "space_group": "Cm", "property": "surface energy and band edges", "of": {"face": "(1 0 0)", "terminations": ["2 N, with GaAl at 0.61 Å beneath it as cut", "2 Ga, with 2 N at 0.65 Å beneath it as cut"]}, "method": {"name": "r²SCAN on a slab", "program": "dft"}, "notes": ["The cut breaks 11.5 Ga–N (1.95 to 1.96 Å) bonds per nm², for the two new faces together.", "The slab's two sides differ, so its energy and stress are their means, and any pair of numbers is in the order of the terminations.", "The slab is bare and stoichiometric. A learned potential (PET-OMat) chose its cut.", "The remaining notes are on the crystal's structure and ground state.", "The gap in r²SCAN is typically 20 to 30% too narrow, by our tests."], "caution": "Some of these results are doubtful; see the notes after them.", "structure": {"cell": {"a": 11.647, "b": 3.164, "c": 5.477, "beta": 118.05}, "sites": [["Ga", "2a", 0, 0, 0], ["Ga", "2a", 0.2487, 0, 0.5817], ["Ga", "2a", 0.498, 0, 0.4964], ["Al", "2a", 0.7482, 0, 0.0808], ["N", "2a", 0.1908, 0, 0.1837], ["N", "2a", 0.4379, 0, 0.7712], ["N", "2a", 0.6879, 0, 0.6937], ["N", "2a", 0.9332, 0, 0.2651]], "relaxed_in": "r²SCAN", "starting_structure": "an ordered model of a disordered alloy, made by putting other elements into a structure from the Materials Project or the Crystallography Open Database and relaxing it with the learned potential PET-OMat", "slab": {"atoms": 32, "thickness_A": 20.6, "surface_cell": {"a": 3.16, "b": 5.48, "gamma": 90.0}}}, "values": {"mean_surface_energy_J_per_m2": null, "ionisation_energy_eV": null, "electron_affinity_eV": null}, "ground_state": {"method": "r²SCAN", "program": "dft", "energy_above_hull_meV_per_atom": 4, "magnetic_order": "none"}, "notes_on_the_results": {"notes": ["As cut, the slab has an electric field inside, from a polar cut or from charge that passes between its sides, and it wasn't relaxed. Another termination of this face needn't have one. Such a field tilts a slab's levels, and makes its energy depend on its thickness. So its figures are unreliable, and none is given as a value."], "on_the_method": {"known_error": "None applies, since it gives no value."}}, "run_times": {"this_property": ["The learned potential PET-OMat, first guess at the structure, which DFT may not use (8 atoms): 7 s on 4 vCPUs (Intel Xeon).", "The learned potential PET-OMat, screening and relaxations of candidate slabs, 4 runs (at most 128 atoms): from 37 s (1 face) to 5.3 min (14 faces) on 16 vCPUs (AMD EPYC), summing to 7.7 min.", "r²SCAN single point, 13 runs: from 9 s (24 atoms, 28 k-points, cell with vacuum) to 2.1 min (40 atoms, 162 k-points, cell with vacuum) on 16 vCPUs (AMD EPYC), summing to 8.8 min.", "r²SCAN single point, 8 runs: from 8 s (8 atoms, 126 k-points) to 52 s (32 atoms, 28 k-points, cell with vacuum) on 4 vCPUs (AMD EPYC), summing to 2.6 min.", "r²SCAN relaxation in a fixed cell, 7 runs (cell with vacuum): from 14 s (24 atoms, 18 k-points, 5 steps) to 91 s (40 atoms, 72 k-points, 5 steps) on 16 vCPUs (AMD EPYC), summing to 3.7 min.", "r²SCAN single point with band energies, 2 runs (48 atoms, cell with vacuum): 39 s (16 k-points, bands at 20 k-points) and 40 s (14 k-points, bands at 23 k-points) on 16 vCPUs (AMD EPYC).", "r²SCAN single point with band energies, 2 runs (8 atoms, bands at 1 k-point): 7 s (80 k-points) and 9 s (135 k-points) on 4 vCPUs (AMD EPYC).", "HSE06 single point (8 atoms, 135 k-points): 12 s on 16 vCPUs (AMD EPYC).", "HSE06 single point, 3 runs (cell with vacuum): from 2.8 min (32 atoms, 4 k-points) to 4.8 min (24 atoms, 28 k-points) on 16 vCPUs (AMD EPYC), summing to 11 min.", "Together these used 9.0 vCPU-hours.", "These runs were for 4 cuts of its faces together."]}}